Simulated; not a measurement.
{"fragment": "SiH3Cl", "formula": "SiH3Cl", "covered_by": "PF3*, 5 in the cell, or 3.7 a nm²", "face": "Mo₃Si(110)", "about": "Part of a network of reactions for the thermal atomic layer deposition of Mo3Si on itself. The slab was cut from the crystal at rev-vdW-DF2's lattice (a = 4.891 Å), and is 6.7 Å thick, with its lowest 44% of atoms held and Si outermost. In rev-vdW-DF2 it had the lowest surface energy of 15 endings of 5 low-index faces that aren't polar, each in its smallest cell, at chemical potentials midway between those of the film's equilibria with its two neighbouring solids. In rev-vdW-DF2's tests of this slab with Cl, CO and an adatom, a finer k-mesh than the energies' moved an energy of adsorption by up to 0.008 eV (0.5%), a wider cell (where the site was the same) by 0.005 eV (0.3%), and more held layers by 0.05 eV (3.1%), where the percentages are of those energies' mean size.", "method": "Plane-wave PAW DFT in our DFT code. rev-vdW-DF2 made the structures and vibrations, from starts that learned potentials proposed, and r²SCAN+rVV10, optB88-vdW and RPBE are single points on those structures. optB88-vdW is close kin to rev-vdW-DF2, so their agreement shows little. RPBE has no dispersion, so it binds large fragments too weakly, to the slab and to each other. A star marks what is adsorbed. Energies are electronic, with no zero-point energy unless they say so. PET-MAD ran with D3 dispersion. The slab is Mo48Si24, with its lowest 32 atoms held, in a cell of 1.35 nm² by 27.5 Å, with a dipole correction. Its k-mesh is 2×2 shifted for structures and 3×3 shifted for energies, which are extrapolated from a Gaussian smearing of 0.2 eV. Each energy had a search for lower electronic states. rev-vdW-DF2's also tested for a magnet, and the other methods have spin only where it found one. In a bond or a structure the slab's atoms are marked (s) and the layer's (l), and z is from the slab's highest atom under the layer alone. Atoms count as bonded within 1.22 times the sum of their covalent radii plus 0.1 Å, and hollows of different stacking aren't told apart. Wavenumbers are with the slab held still, so by the reduced mass the stretch of a bond to one of its atoms is too low, by up to about half where that atom is much the lighter. The layer is held still too, so the stretch of a heavy atom's bond to one of its light atoms can be several times too low. The layer's copies are spectators, and whatever the equation names is added to them. Every structure has that same count, which stay whole on the slab but are arranged anew, and its energy is taken against the layer alone, as its own search arranged it, which needn't be the lowest way. What is added can squeeze the spectators into the rest of a small cell, which can cost more than on a wide face at this coverage. Only a metal atom that is added, bare or in a complex, may bond to spectators, and not if one of its ligands is their like. Any other bond to one counts as another species, and so as another step. Whether such a layer would form, or last at a process's temperature, isn't tested here.", "the_layer_alone_in_rev-vdW-DF2": {"copies_by_their_bonds": {"P to 1 Mo": 5}}, "known_errors": ["Against 9 binding energies of H, O and small molecules on Ru, Rh and Ir, derived from measurements, the mean absolute error was 0.33 eV (29% of the mean size) in rev-vdW-DF2, 0.49 (43%) in r²SCAN+rVV10, 0.33 (29%) in optB88-vdW and 0.29 (25%) in RPBE. In rev-vdW-DF2, all of them were too strong. RPBE's error is mostly that of NH₃ and two alkanes, which it binds too weakly or not at all. In rev-vdW-DF2, 7 differences between them of over 0.2 eV (0.61 on average) were 25% off, and 100% had the right sign. So rev-vdW-DF2 missed our pass mark (0.2 eV and 25%, with differences under 50% off and 85% right in sign). Trends between faces are barely tested. No measured case had a halogen, a precursor or a large ligand, or was on Mo or a compound.", "That check is of clean faces. Among spectators only two values were checked, water's binding among O on Ru and CO's barrier to burning among O on Rh (with 0.44 of a layer, against the measured 0.5), and the mean absolute error was 0.18 eV (20% of the mean size) in rev-vdW-DF2, 0.33 (37%) in r²SCAN+rVV10, 0.18 (21%) in optB88-vdW and 0.27 (30%) in RPBE. These are too few for a pass.", "A lower arrangement may exist. A fragment that is no step's reactant has seldom had such a start.", "Of 161 random states and tops on covered faces, a search twice as long from another seed found one lower by over 0.1 eV for 29 (18%), by 1.12 eV at most, and only a higher one for 25. It found one for 1 of the 2 that had none.", "In 14 random cases with no spin in the narrower cells, VASP's r²SCAN+rVV10 gave the saddles' heights over their two ends within 0.008 eV of this program's on average (1.0% of their mean size), and 0.04 eV at worst."], "search": "The learned potential PET-MAD relaxed 56 starts, and then 32 changes to the lowest. The starts brought the free molecule down onto the layer or into a hole in it, or took its poses from the clean face, so a lower form may lie behind a barrier. Some were set aside, as a spectator rose out of contact with the slab (4 starts); a spectator broke up (3 starts). Another learned potential relaxed the lowest again. DFT relaxed 7 of the proposed structures. The given state is from one that was taken from the path of a step.", "reaction": "SiH3Cl(g) → SiH3Cl*", "its_energy_eV": {"covered": {"rev-vdW-DF2": -0.9, "r²SCAN+rVV10": -1.04, "optB88-vdW": -0.81, "RPBE": 0.19, "range": "1.23 eV, 167% of their mean size (0.23 eV without RPBE)", "signs": "differ, but only by RPBE's"}, "clean": {"rev-vdW-DF2": -1.57, "r²SCAN+rVV10": -1.69, "optB88-vdW": -1.43, "RPBE": -0.9}}, "rise_from_the_clean_face_eV": {"rev-vdW-DF2": 0.68, "r²SCAN+rVV10": 0.65, "optB88-vdW": 0.62, "RPBE": 1.09, "range": "0.47 eV, 62% of their mean size (0.06 eV without RPBE)", "signs": "agree"}, "entrance": "PET-MAD pressed the molecule through the layer onto the slab and lifted it off in several ways, and DFT relaxed only the highest point of the lowest one or two, with the height of its centre held and springs that keep its bonds from stretching far, which can raise it. A point whose layer then moved by over 0.8 Å is passed over, so the easiest way in may be lower. It lay 4.8 Å from the slab, and at -0.15 eV against the free molecule in rev-vdW-DF2. So no clear barrier over the gas was seen, but the potential may hide one further in.", "in_rev-vdW-DF2": {"bonded": "Si to 2 Mo and 2 Si; H to 1 Mo (×2)", "bonded_on_the_clean_face": "Si to 2 Mo and 2 Si; H to 1 Mo (×2)", "bonds_to_the_slab_Å": {"Si1–Mo(s)": [2.59, 2.68], "Si1–Si(s)": [2.71, 2.78], "H2–Mo(s)": [1.81], "H3–Mo(s)": [1.83]}, "own_bonds_Å": {"Si1–H2": 1.71, "Si1–H3": 1.69, "Si1–H4": 1.49, "Si1–Cl5": 2.1}, "bader_charge_e": -0.33, "bader_charges_e": {"Si1": 2.0, "H2": -0.49, "H3": -0.52, "H4": -0.61, "Cl5": -0.71}, "work_function_eV": {"the_layer_alone": 5.36, "with_it": 5.36}, "wavenumbers_cm-1": "70 86 143 210 267 478 554 637 751 790 1088 1188 1510 1575 2169", "to_the_nearest_spectators_Å": ["H4–F(l) 2.88", "Cl5–F(l) 3.09", "Si1–F(l) 3.28"], "structure_Å": "Si1 0.00 0.00 1.72; H2 0.58 -1.57 1.37; H3 -0.49 1.59 1.42; H4 -1.12 -0.37 2.62; Cl5 1.51 0.40 3.13; Mo(s) 0.43 -1.40 -0.42; Mo(s) -0.37 1.59 -0.40; Si(s) -1.98 -0.57 -0.04; Si(s) 2.04 0.72 -0.04; F(l) -2.70 -2.76 2.31; F(l) 4.03 1.89 2.17; F(l) -2.62 1.53 2.98"}, "run_times": ["a search for a fragment's layers with the learned potential PET-MAD (120 atoms): 2,661 s on 16 vCPUs (AMD EPYC).", "anneals by molecular dynamics, and relaxations with a learned potential, and not DFT (92 atoms): 115 s on one shared H100.", "relaxations with a learned potential, and not DFT, 2 runs (92 to 97 atoms): 2 s each on one shared H100.", "rev-vdW-DF2 relaxation of a slab in our DFT code, 12 runs (92 to 97 atoms): 95 to 262 s each on 16 vCPUs (AMD EPYC, Intel Xeon).", "rev-vdW-DF2 single point on a slab in our DFT code, with a search for lower electronic states, 5 runs (92 to 97 atoms): 29 to 710 s each on 16 vCPUs (AMD EPYC, Intel Xeon).", "a search for a fragment's poses with the learned potential PET-MAD (77 atoms): 253 s on 16 vCPUs (AMD EPYC).", "a search for a fragment's poses among spectators with the learned potential PET-MAD (97 atoms): 1,364 s on 16 vCPUs (Intel Xeon).", "r²SCAN+rVV10 single point on a slab in our DFT code, with a search for lower electronic states, 3 runs (92 to 97 atoms): 203 to 309 s each on 16 vCPUs (AMD EPYC, Intel Xeon).", "optB88-vdW single point on a slab in our DFT code, with a search for lower electronic states, 3 runs (92 to 97 atoms): 55 to 107 s each on 16 vCPUs (AMD EPYC, Intel Xeon).", "RPBE single point on a slab in our DFT code, with a search for lower electronic states, 3 runs (92 to 97 atoms): 55 to 426 s each on 16 vCPUs (AMD EPYC, Intel Xeon).", "rev-vdW-DF2 force constants of an adsorbate by finite differences in our DFT code (97 atoms): 571 s on 16 vCPUs (AMD EPYC).", "rev-vdW-DF2 relaxation with a molecule's height held in our DFT code, with the learned potential PET-MAD choosing the steps, 2 runs (97 atoms): 124 to 132 s each on 16 vCPUs (AMD EPYC, Intel Xeon)."]}